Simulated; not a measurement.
{"fragment": "H", "formula": "H", "covered_by": "O*, 8 in the cell, or 8.5 a nm²", "face": "NiAl(110)", "about": "Part of a network of reactions for the thermal atomic layer deposition of NiAl on itself. The slab was cut from the crystal at rev-vdW-DF2's lattice (a = 2.881 Å), and is 6.2 Å thick, with its lowest 50% of atoms held and Al and Ni outermost. In rev-vdW-DF2 it had the lowest surface energy of 8 endings of 5 low-index faces that aren't polar, each in its smallest cell, at chemical potentials midway between those of the film's equilibria with its two neighbouring solids. In rev-vdW-DF2's tests of this slab with Cl, CO and an adatom, a finer k-mesh than the energies' moved an energy of adsorption by up to 0.02 eV (1.2%), a wider cell (where the site was the same) by 0.01 eV (1.1%), and more held layers by 0.04 eV (2.9%), where the percentages are of those energies' mean size.", "method": "Plane-wave PAW DFT in our DFT code. rev-vdW-DF2 made the structures and vibrations, from starts that learned potentials proposed, and r²SCAN+rVV10, optB88-vdW and RPBE are single points on those structures. optB88-vdW is close kin to rev-vdW-DF2, so their agreement shows little. RPBE has no dispersion, so it binds large fragments too weakly, to the slab and to each other. A star marks what is adsorbed. Energies are electronic, with no zero-point energy unless they say so. PET-MAD ran with D3 dispersion. The slab is Al32Ni32, with its lowest 32 atoms held, in a cell of 0.94 nm² by 20 Å, with a dipole correction. Its k-mesh is 2×2 shifted for structures and 3×3 for energies, which are extrapolated from a Gaussian smearing of 0.2 eV. Each energy had a search for lower electronic states. rev-vdW-DF2's also tested for a magnet, and the other methods have spin only where it found one. In a bond or a structure the slab's atoms are marked (s) and the layer's (l), and z is from the slab's highest atom under the layer alone. Atoms count as bonded within 1.22 times the sum of their covalent radii plus 0.1 Å, and hollows of different stacking aren't told apart. Wavenumbers are with the slab held still, so by the reduced mass the stretch of a bond to one of its atoms is too low, by up to about half where that atom is much the lighter. The layer is held still too, so the stretch of a heavy atom's bond to one of its light atoms can be several times too low. The layer's copies are spectators, and whatever the equation names is added to them. Every structure has that same count, which stay whole on the slab but are arranged anew, and its energy is taken against the layer alone, as its own search arranged it, which needn't be the lowest way. What is added can squeeze the spectators into the rest of a small cell, which can cost more than on a wide face at this coverage. Only a metal atom that is added, bare or in a complex, may bond to spectators, and not if one of its ligands is their like. Any other bond to one counts as another species, and so as another step. Whether such a layer would form, or last at a process's temperature, isn't tested here.", "the_layer_alone_in_rev-vdW-DF2": {"copies_by_their_bonds": {"O to 2 Al and 1 Ni": 8}}, "known_errors": ["Against 9 binding energies of H, O and small molecules on Ru, Rh and Ir, derived from measurements, the mean absolute error was 0.33 eV (29% of the mean size) in rev-vdW-DF2, 0.49 (43%) in r²SCAN+rVV10, 0.33 (29%) in optB88-vdW and 0.29 (25%) in RPBE. In rev-vdW-DF2, all of them were too strong. RPBE's error is mostly that of NH₃ and two alkanes, which it binds too weakly or not at all. In rev-vdW-DF2, 7 differences between them of over 0.2 eV (0.61 on average) were 25% off, and 100% had the right sign. So rev-vdW-DF2 missed our pass mark (0.2 eV and 25%, with differences under 50% off and 85% right in sign). Trends between faces are barely tested. No measured case had a halogen, a precursor or a large ligand, or was on Mo or a compound.", "That check is of clean faces. Among spectators only two values were checked, water's binding among O on Ru and CO's barrier to burning among O on Rh (with 0.44 of a layer, against the measured 0.5), and the mean absolute error was 0.18 eV (20% of the mean size) in rev-vdW-DF2, 0.33 (37%) in r²SCAN+rVV10, 0.18 (21%) in optB88-vdW and 0.27 (30%) in RPBE. These are too few for a pass.", "A lower arrangement may exist. A fragment that is no step's reactant has seldom had such a start.", "Of 161 random states and tops on covered faces, a search twice as long from another seed found one lower by over 0.1 eV for 29 (18%), by 1.12 eV at most, and only a higher one for 25. It found one for 1 of the 2 that had none.", "In 14 random cases with no spin in the narrower cells, VASP's r²SCAN+rVV10 gave the saddles' heights over their two ends within 0.008 eV of this program's on average (1.0% of their mean size), and 0.04 eV at worst."], "search": "The learned potential PET-MAD relaxed 56 starts, and then 32 changes to the lowest. Another learned potential relaxed the lowest again. DFT relaxed 5 of the proposed structures.", "reaction": "0.5 H2(g) → H*", "its_energy_eV": {"covered": {"rev-vdW-DF2": 0.02, "r²SCAN+rVV10": -0.11, "optB88-vdW": 0.05, "RPBE": 0.16, "range": "0.27 eV, of values near zero (0.16 eV without RPBE)", "signs": "differ"}, "clean": {"rev-vdW-DF2": -0.31, "r²SCAN+rVV10": -0.45, "optB88-vdW": -0.25, "RPBE": -0.18}}, "rise_from_the_clean_face_eV": {"rev-vdW-DF2": 0.33, "r²SCAN+rVV10": 0.34, "optB88-vdW": 0.3, "RPBE": 0.34, "range": "0.04 eV, 12% of their mean size (0.04 eV without RPBE)", "signs": "agree"}, "in_rev-vdW-DF2": {"bonded": "H to 1 Al and 2 Ni", "bonded_on_the_clean_face": "H to 1 Al and 2 Ni", "bonds_to_the_slab_Å": {"H1–Ni(s)": [1.69, 1.69], "H1–Al(s)": [1.76]}, "bader_charge_e": -0.48, "work_function_eV": {"the_layer_alone": 5.76, "with_it": 5.79}, "wavenumbers_cm-1": "957 1092 1289", "to_the_nearest_spectators_Å": ["H1–O(l) 2.42", "H1–O(l) 2.42", "H1–O(l) 2.80"], "structure_Å": "H1 0.00 0.00 0.39; Al(s) -1.41 1.00 0.03; Ni(s) 1.11 0.91 -0.50; Ni(s) -0.49 -1.35 -0.50; O(l) 2.39 0.09 0.80; O(l) 0.71 -2.28 0.80; O(l) -1.07 2.55 0.80"}, "run_times": ["a search for a fragment's layers with the learned potential PET-MAD (80 atoms): 1,300 s on 16 vCPUs (AMD EPYC).", "anneals by molecular dynamics, and relaxations with a learned potential, and not DFT (72 atoms): 71 s on one shared H100.", "relaxations with a learned potential, and not DFT, 2 runs (72 to 73 atoms): 1 to 2 s each on one shared H100.", "rev-vdW-DF2 relaxation of a slab in our DFT code, 9 runs (72 to 73 atoms): 26 to 56 s each on 16 vCPUs (AMD EPYC, Intel Xeon).", "rev-vdW-DF2 single point on a slab in our DFT code, with a search for lower electronic states, 5 runs (72 to 73 atoms): 22 to 192 s each on 16 vCPUs (AMD EPYC, Intel Xeon).", "a search for a fragment's poses with the learned potential PET-MAD (65 atoms): 31 s on 16 vCPUs (AMD EPYC).", "a search for a fragment's poses among spectators with the learned potential PET-MAD (73 atoms): 130 s on 16 vCPUs (AMD EPYC).", "r²SCAN+rVV10 single point on a slab in our DFT code, with a search for lower electronic states, 2 runs (72 to 73 atoms): 88 to 219 s each on 16 vCPUs (AMD EPYC, Intel Xeon).", "optB88-vdW single point on a slab in our DFT code, with a search for lower electronic states, 2 runs (72 to 73 atoms): 23 to 27 s each on 16 vCPUs (AMD EPYC).", "RPBE single point on a slab in our DFT code, with a search for lower electronic states, 2 runs (72 to 73 atoms): 20 to 29 s each on 16 vCPUs (AMD EPYC, Intel Xeon).", "rev-vdW-DF2 force constants of an adsorbate by finite differences in our DFT code (73 atoms): 98 s on 16 vCPUs (Intel Xeon)."]}